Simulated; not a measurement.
{"formula": "SrO", "space_group": "Fm-3m", "property": "the electronic and static permittivities, Born charges and optical vibrations at Γ", "method": {"name": "the dielectric response, starting from the crystal as relaxed in LDA", "program": "our DFT code", "run_in": "LDA", "as_run": ["Our DFT code calculated the response to a field and the vibrations at Γ by perturbation theory in LDA, for the relaxed crystal."], "by_quantity": ["birefringence: LDA, of the electrons alone, at long wavelengths; in size", "refractive index: LDA, of the electrons alone, at long wavelengths"], "in_general": "Perturbation theory gives the electronic permittivity and, except in most magnets, the Born charges. Where it can't take the ground state's functional, another stands in. Harmonic vibrations give the ions' part. Against measurements, r²SCAN's electronic permittivity was typically 5% off (HSE06's 2%), at worst 31% high or 66% low, and the top frequency 3%. Across 120 crystals, r²SCAN's static permittivity was typically 4% off below 20, and 21% above. Our DFT code gives the electrons' response and force constants. A repeat uses VASP. Our own scripts take slopes where runs give only forces or Berry phases, impose symmetry and sum rules, find the modes, and apply Gonze and Lee's formulas."}, "notes": ["Our DFT code calculated the response to a field and the vibrations at Γ by perturbation theory in LDA, for the relaxed crystal."], "values": {"electronic_permittivity": 3.88, "static_permittivity": 18.6, "refractive_index": 1.969, "birefringence": 0, "lowest_optical_vibration_at_Γ_in_cm⁻¹": 216, "highest_vibration_at_Γ_without_the_longitudinal_shift_in_cm⁻¹": 216, "highest_vibration_at_Γ_with_the_longitudinal_shift_in_cm⁻¹": 473}, "structure": {"cell": {"a": 5.065}, "sites": [["Sr", "4a", 0, 0, 0], ["O", "4b", 0.5, 0.5, 0.5]], "relaxed_in": "LDA", "starting_structure": "a measured one from the Crystallography Open Database"}, "notes_on_the_results": {"notes": ["Electronic permittivity ε∞, with the ions held: 3.88. Well below the gap and above the vibrations, the mean gives a refractive index of 1.969.", "Born charges in e, as means over directions: Sr +2.47, O −2.47.", "Static permittivity, with the ions free and the cell held: 18.6. The ions' part comes from the vibration at 216 cm⁻¹, whose kinetic energy is 85% O and 15% Sr.", "Optical vibrations at Γ, without the longitudinal shift, in cm⁻¹: 216* (×3). Those marked * are infrared-active. With the field that a long polar wave brings, the highest frequency in any direction is 473 cm⁻¹."]}, "run_times": {"this_calculation": ["Our DFT code, LDA DFPT Γ-point phonons, permittivity and Born charges with their ground state (2 atoms, 7×7×7 k-mesh, 8×8×8 k-mesh for the field's response in a reduced basis): 8 s on 4 vCPUs (Intel Xeon)."]}}